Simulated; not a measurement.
{"formula": "Cu2ZrTe2Se", "space_group": "C2/m", "property": "Bader charges", "method": {"name": "r²SCAN, with Bader's analysis of the density", "program": "our DFT code", "known_error": "In our tests on over 100 crystals, our DFT code's and VASP's mean charges of an element differed by 0.01 e in the median, and by about 0.3 e at most, in perchlorates, where our DFT code's match a calculation with all the electrons."}, "notes": ["Sites are numbered by element in the order of the structure's list, and are given only where an element's atoms differ by 0.05 e or more.", "A Bader charge is not an oxidation state: in a salt it's usually smaller, and in an alloy it also counts how the atoms share the space.", "Our own script averages the atoms' charges, and gives any maximum of the density on a bond between two like atoms of a non-metal or metalloid to those atoms.", "The values leave out spin–orbit coupling.", "The remaining notes are on the crystal's structure and ground state.", "r²SCAN puts Cu's and Ag's filled d levels too high, so such a compound's gap is typically 0.6 to 1.1 eV too narrow, and can close."], "structure": {"cell": {"a": 20.004, "b": 4.04, "c": 7.271, "beta": 98.58}, "sites": [["Cu", "4i", 0.0454, 0, 0.1577], ["Cu", "4i", 0.2866, 0, 0.5765], ["Zr", "4i", 0.3583, 0, 0.9504], ["Te", "4i", 0.2496, 0, 0.2191], ["Te", "4i", 0.4184, 0, 0.6298], ["Se", "4i", 0.0812, 0, 0.8535]], "relaxed_in": "r²SCAN", "starting_structure": "a calculated one, made by putting other elements into a structure from the Materials Project or the Crystallography Open Database and relaxing it with the learned potential PET-OMat"}, "values": {"mean_charges_e": {"Cu": 0.17, "Zr": 1.81, "Te": -0.61, "Se": -0.92}, "charges_of_unlike_sites_e": {"Cu1": 0.19, "Cu2": 0.14, "Te1": -0.75, "Te2": -0.48}, "mean_basin_volumes_Å3": {"Cu": 14.9, "Zr": 14.6, "Te": 35.0, "Se": 31.0}}, "ground_state": {"method": "r²SCAN", "program": "our DFT code", "energy_above_hull_meV_per_atom": 0, "magnetic_order": "none"}, "run_times": {"this_property": ["Our DFT code, r²SCAN single point with Bader charges (12 atoms, 135 k-points): 44 s on 4 vCPUs (AMD EPYC)."]}}